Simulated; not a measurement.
{"material": "amorphous Ga₀.₉Ge₀.₁O₁.₅₅ on Si", "family": "amorphous insulators on silicon, germanium and other cubic channels", "design": {"channel": "Si", "host": "Ga", "guest": "Ge", "share": 0.1, "nitrogen": 0}, "what": "one cell of amorphous Ga₀.₉Ge₀.₁O₁.₅₅", "formula": "Ga44Ge5O76", "method": "Quenched from the melt with the learned potential PET-MAD, which also gave the vibrations, and relaxed with its cell in r²SCAN (our DFT code). The gap with vibrations is from one snapshot, so its difference from the gap at rest is noisy. A gap is at Γ. It passes over one filled level for every 20 anions, and up to as many empty ones that are spread over fewer than ten atoms. The optical permittivity is from r²SCAN in VASP.", "check_against_measurements": {"summary": "This method failed its check, against internal photoemission from one group on 12 channels and photoemission from seven groups on silicon. Between channels, a change in the insulator's conduction edge over the channel's valence edge was 0.68 eV off (root mean square), where 0.5 was allowed and predicting no change gives 0.70. A change of insulator was 0.69 eV off for electrons, against 0.64, and 0.87 for holes, against 0.92. Without silica, both were about twice as far off as predicting no change. Against internal photoemission, the conduction edges of insulators other than silica lay 0.5 eV too low on silicon, on average, and 0.5 eV too high on germanium. Barriers for holes were 0.7 eV too high on average, and Al₂O₃'s and HfO₂'s on silicon 0.9 to 2.3 eV too high. Nine of the alloy channels weren't compared, SiGe among them. The channel's gap, which the barrier for electrons subtracts, is unchecked, as are the density, the permittivity and the bonds.", "properties": {}}, "caveats": ["By our own rule, a cell is partly crystallised if its cations' strongest Bragg peak is over half a perfect crystal's. Glassy ones have 0.15 to 0.4 of it, and some lie between.", "The hybrid's gaps of these glasses can miss those of real films by about 2 eV either way. Silica's is 9.9 eV against a measured 8.9 (Afanas'ev and Stesmans, 2000)."], "quench_ps": 15.0, "partly_crystallised": false, "density_g_cm3": 4.578, "optical_permittivity_zz": 3.094, "gap_ev": {"r2scan": 2.735, "hse06": 3.884, "dielectric_dependent_pbe0": 5.36, "dielectric_dependent_pbe0_with_vibrations": 5.043}, "cations": {"Ga": {"anions_around": 4.568, "median_bond_angstrom": 1.899}, "Ge": {"anions_around": 4.2, "median_bond_angstrom": 1.772}}, "largest_force_left_ev_angstrom": 0.029, "structure_from_learned_potential": {"lattice_angstrom": [[11.884, 0.0, 0.0], [0.0, 11.884, 0.0], [0.0, 0.0, 11.884]], "sites_fractional": [["O", 0.5418, 0.3137, 0.1028], ["O", 0.0922, 0.1231, 0.46], ["O", 0.1714, 0.1478, 0.9954], ["O", 0.5529, 0.8973, 0.202], ["O", 0.5045, 0.7939, 0.0166], ["O", 0.9773, 0.7169, 0.3335], ["O", 0.7924, 0.941, 0.7942], ["Ga", 0.6528, 0.8551, 0.7326], ["O", 0.383, 0.7011, 0.4568], ["O", 0.7048, 0.4876, 0.4836], ["O", 0.1462, 0.9702, 0.6503], ["O", 0.523, 0.1159, 0.2658], ["O", 0.2304, 0.4946, 0.6292], ["O", 0.1951, 0.2299, 0.774], ["Ga", 0.2737, 0.2316, 0.9067], ["O", 0.4688, 0.6797, 0.2075], ["Ga", 0.213, 0.1776, 0.146], ["Ga", 0.4447, 0.0406, 0.855], ["Ge", 0.6368, 0.4088, 0.0386], ["Ga", 0.4834, 0.7956, 0.5227], ["O", 0.164, 0.3204, 0.1876], ["Ga", 0.83, 0.8277, 0.8948], ["Ga", 0.291, 0.898, 0.7047], ["Ga", 0.8543, 0.8165, 0.3427], ["Ga", 0.7621, 0.6119, 0.1706], ["Ge", 0.1113, 0.4804, 0.5456], ["Ga", 0.1284, 0.4148, 0.0563], ["O", 0.8125, 0.4618, 0.8551], ["O", 0.1135, 0.4085, 0.4069], ["Ga", 0.9631, 0.6558, 0.473], ["Ga", 0.7806, 0.9807, 0.5157], ["Ga", 0.8915, 0.941, 0.0925], ["O", 0.9559, 0.848, 0.9866], ["O", 0.593, 0.7446, 0.6242], ["Ga", 0.4569, 0.4792, 0.8632], ["Ge", 0.208, 0.662, 0.1441], ["Ga", 0.7211, 0.3371, 0.7908], ["O", 0.6583, 0.9607, 0.6128], ["O", 0.6649, 0.1044, 0.0826], ["O", 0.1306, 0.906, 0.4003], ["Ga", 0.4705, 0.2545, 0.731], ["O", 0.821, 0.7128, 0.4805], ["Ga", 0.0513, 0.9781, 0.5223], ["O", 0.1206, 0.6349, 0.4984], ["Ge", 0.6761, 0.4397, 0.3443], ["O", 0.4829, 0.0223, 0.0102], ["Ga", 0.5161, 0.1494, 0.1093], ["O", 0.8763, 0.091, 0.6262], ["O", 0.59, 0.6961, 0.4116], ["O", 0.7335, 0.1233, 0.4647], ["Ga", 0.8263, 0.4504, 0.5763], ["Ga", 0.1495, 0.0796, 0.7638], ["O", 0.095, 0.3342, 0.6043], ["Ga", 0.6899, 0.6492, 0.5365], ["Ga", 0.4077, 0.8183, 0.1492], ["O", 0.3634, 0.2075, 0.1201], ["O", 0.4268, 0.4912, 0.0248], ["O", 0.5366, 0.473, 0.3185], ["O", 0.0787, 0.7274, 0.1167], ["Ga", 0.7747, 0.1847, 0.0189], ["O", 0.3149, 0.7711, 0.7816], ["O", 0.3799, 0.3855, 0.7708], ["Ga", 0.606, 0.9316, 0.0549], ["Ga", 0.9845, 0.679, 0.9983], ["O", 0.3121, 0.7194, 0.0607], ["O", 0.3274, 0.0715, 0.411], ["O", 0.904, 0.0975, 0.0509], ["O", 0.899, 0.3074, 0.4612], ["Ga", 0.5178, 0.0248, 0.5813], ["Ga", 0.4407, 0.9908, 0.3123], ["O", 0.9633, 0.5217, 0.5542], ["O", 0.7618, 0.5721, 0.6594], ["O", 0.5983, 0.4039, 0.8952], ["O", 0.333, 0.9274, 0.226], ["O", 0.6357, 0.5512, 0.0847], ["Ga", 0.2321, 0.4103, 0.3023], ["O", 0.919, 0.9107, 0.4973], ["O", 0.2104, 0.7331, 0.2785], ["Ga", 0.9013, 0.4481, 0.9842], ["O", 0.2867, 0.012, 0.8148], ["Ga", 0.7979, 0.6108, 0.8021], ["O", 0.9448, 0.9066, 0.2327], ["O", 0.3473, 0.2541, 0.5977], ["Ga", 0.0466, 0.2713, 0.4691], ["O", 0.7849, 0.1985, 0.8607], ["O", 0.7391, 0.9132, 0.3766], ["O", 0.0083, 0.0943, 0.833], ["Ga", 0.244, 0.6597, 0.4124], ["O", 0.5244, 0.8986, 0.8161], ["Ga", 0.387, 0.3555, 0.0792], ["O", 0.512, 0.1591, 0.4863], ["O", 0.7716, 0.3444, 0.0487], ["Ga", 0.4956, 0.6314, 0.0544], ["O", 0.5213, 0.9161, 0.4229], ["O", 0.422, 0.2004, 0.8851], ["Ga", 0.2451, 0.3475, 0.6758], ["O", 0.1361, 0.0729, 0.2163], ["O", 0.7105, 0.7415, 0.8304], ["O", 0.4029, 0.9129, 0.598], ["O", 0.8213, 0.3264, 0.6656], ["O", 0.6064, 0.3069, 0.6949], ["O", 0.7518, 0.8929, 0.0293], ["O", 0.2587, 0.3651, 0.9819], ["O", 0.4894, 0.0989, 0.7139], ["Ga", 0.0194, 0.1692, 0.972], ["Ga", 0.0752, 0.8214, 0.2692], ["O", 0.2029, 0.517, 0.16], ["Ga", 0.6273, 0.8214, 0.3172], ["Ga", 0.4641, 0.6039, 0.346], ["O", 0.0455, 0.5264, 0.9807], ["Ga", 0.6221, 0.1737, 0.3702], ["O", 0.9207, 0.6918, 0.8517], ["O", 0.3274, 0.2935, 0.353], ["O", 0.3131, 0.5329, 0.354], ["Ga", 0.8571, 0.0803, 0.7785], ["O", 0.7846, 0.4997, 0.2683], ["O", 0.7473, 0.7489, 0.2353], ["Ge", 0.3716, 0.2085, 0.4594], ["Ga", 0.819, 0.2162, 0.5547], ["Ga", 0.443, 0.7711, 0.8633], ["O", 0.6876, 0.2974, 0.3207], ["O", 0.4946, 0.626, 0.8821], ["Ga", 0.1869, 0.0422, 0.3519], ["O", 0.8611, 0.5922, 0.0559], ["O", 0.0004, 0.3204, 0.0038]]}, "structure_after_r2scan": {"lattice_angstrom": [[11.893, 0.202, -0.248], [0.202, 11.781, -0.297], [-0.248, -0.297, 12.045]], "sites_fractional": [["O", 0.5348, 0.3284, 0.1043], ["O", 0.0938, 0.1268, 0.4632], ["O", 0.1753, 0.1469, 1.0], ["O", 0.5475, 0.8968, 0.2031], ["O", 0.5012, 0.7946, 0.0144], ["O", 0.9721, 0.7119, 0.335], ["O", 0.7957, 0.9366, 0.7985], ["Ga", 0.6561, 0.8569, 0.7309], ["O", 0.3837, 0.6997, 0.4485], ["O", 0.7097, 0.4912, 0.4797], ["O", 0.1511, 0.9679, 0.64], ["O", 0.5234, 0.1217, 0.2661], ["O", 0.2357, 0.4932, 0.6321], ["O", 0.1909, 0.2279, 0.7765], ["Ga", 0.2726, 0.2236, 0.91], ["O", 0.4561, 0.6796, 0.1984], ["Ga", 0.2169, 0.1875, 0.15], ["Ga", 0.4476, 0.0407, 0.8566], ["Ge", 0.6331, 0.4076, 0.0393], ["Ga", 0.4864, 0.7947, 0.5157], ["O", 0.1599, 0.3342, 0.1878], ["Ga", 0.8266, 0.8254, 0.9002], ["Ga", 0.2967, 0.8993, 0.6952], ["Ga", 0.8569, 0.8271, 0.3442], ["Ga", 0.766, 0.6081, 0.1764], ["Ge", 0.1131, 0.4848, 0.5504], ["Ga", 0.1282, 0.4154, 0.0525], ["O", 0.8023, 0.4619, 0.861], ["O", 0.1114, 0.4019, 0.4154], ["Ga", 0.9621, 0.661, 0.4752], ["Ga", 0.7841, 0.9826, 0.5201], ["Ga", 0.8881, 0.9437, 0.0977], ["O", 0.9526, 0.8426, 0.997], ["O", 0.5958, 0.7444, 0.6202], ["Ga", 0.458, 0.479, 0.8586], ["Ge", 0.22, 0.6618, 0.1375], ["Ga", 0.717, 0.3358, 0.7911], ["O", 0.6641, 0.9582, 0.613], ["O", 0.6613, 0.1139, 0.0821], ["O", 0.1333, 0.9009, 0.3849], ["Ga", 0.4696, 0.25, 0.7361], ["O", 0.821, 0.7232, 0.4855], ["Ga", 0.062, 0.9841, 0.5038], ["O", 0.1229, 0.6358, 0.4958], ["Ge", 0.6765, 0.4394, 0.3414], ["O", 0.4763, 0.0271, 0.0171], ["Ga", 0.5128, 0.165, 0.1126], ["O", 0.8718, 0.0874, 0.6327], ["O", 0.5911, 0.6972, 0.4056], ["O", 0.7297, 0.1271, 0.474], ["Ga", 0.835, 0.4481, 0.5749], ["Ga", 0.1481, 0.0779, 0.7578], ["O", 0.0901, 0.3437, 0.6124], ["Ga", 0.6969, 0.6511, 0.5342], ["Ga", 0.403, 0.8236, 0.1422], ["O", 0.3616, 0.23, 0.1247], ["O", 0.4265, 0.5024, 0.0115], ["O", 0.5365, 0.4749, 0.3088], ["O", 0.0773, 0.7107, 0.1229], ["Ga", 0.7717, 0.183, 0.0171], ["O", 0.3275, 0.7712, 0.7664], ["O", 0.377, 0.3819, 0.7715], ["Ga", 0.6013, 0.9362, 0.0601], ["Ga", 0.9794, 0.672, 0.0029], ["O", 0.2945, 0.7446, 0.0548], ["O", 0.3292, 0.06, 0.4112], ["O", 0.9039, 0.0945, 0.0476], ["O", 0.8935, 0.3118, 0.4774], ["Ga", 0.5218, 0.0244, 0.5817], ["Ga", 0.4512, 0.997, 0.3116], ["O", 0.9661, 0.5303, 0.5555], ["O", 0.7713, 0.5757, 0.6568], ["O", 0.5954, 0.3952, 0.8964], ["O", 0.3309, 0.9357, 0.2293], ["O", 0.6385, 0.5539, 0.0841], ["Ga", 0.2294, 0.397, 0.3175], ["O", 0.9265, 0.9175, 0.485], ["O", 0.2147, 0.7254, 0.2769], ["Ga", 0.8969, 0.4429, 0.9865], ["O", 0.29, 0.0128, 0.811], ["Ga", 0.792, 0.6068, 0.8031], ["O", 0.9423, 0.903, 0.2342], ["O", 0.3361, 0.2407, 0.6047], ["Ga", 0.0436, 0.2712, 0.4774], ["O", 0.7814, 0.1951, 0.8611], ["O", 0.7358, 0.9209, 0.3775], ["O", 0.0112, 0.0878, 0.8335], ["Ga", 0.2427, 0.654, 0.4106], ["O", 0.5319, 0.9001, 0.821], ["Ga", 0.3736, 0.3831, 0.0818], ["O", 0.5082, 0.156, 0.49], ["O", 0.7698, 0.3435, 0.0501], ["Ga", 0.5034, 0.6355, 0.0472], ["O", 0.5225, 0.9147, 0.4218], ["O", 0.4228, 0.1997, 0.8882], ["Ga", 0.2394, 0.3454, 0.6835], ["O", 0.1385, 0.0904, 0.2189], ["O", 0.7062, 0.7426, 0.8304], ["O", 0.4085, 0.9136, 0.595], ["O", 0.8167, 0.3331, 0.6719], ["O", 0.6001, 0.3033, 0.6948], ["O", 0.747, 0.8958, 0.0335], ["O", 0.2538, 0.365, 0.9748], ["O", 0.4942, 0.0944, 0.7181], ["Ga", 0.0211, 0.1616, 0.9756], ["Ga", 0.0682, 0.8022, 0.2642], ["O", 0.2382, 0.5156, 0.1331], ["Ga", 0.6282, 0.8214, 0.3201], ["Ga", 0.4625, 0.6077, 0.3361], ["O", 0.0403, 0.5199, 0.9772], ["Ga", 0.6172, 0.1795, 0.3801], ["O", 0.9147, 0.6844, 0.8593], ["O", 0.326, 0.282, 0.361], ["O", 0.3093, 0.524, 0.3498], ["Ga", 0.8579, 0.0744, 0.7818], ["O", 0.7826, 0.4922, 0.2668], ["O", 0.7467, 0.7492, 0.2385], ["Ge", 0.3616, 0.1975, 0.4681], ["Ga", 0.8186, 0.2173, 0.5653], ["Ga", 0.4541, 0.7701, 0.8535], ["O", 0.686, 0.294, 0.3264], ["O", 0.5053, 0.6238, 0.8733], ["Ga", 0.2114, 0.0079, 0.3185], ["O", 0.8638, 0.5873, 0.0657], ["O", 0.9982, 0.3157, 0.0057]]}, "run_times": ["r²SCAN and HSE06 on the channel's crystal in our DFT code (8 atoms): 26 s on 16 vCPUs (Intel Xeon).", "melt, quench and vibrations of the glass with PET-MAD, 6 runs (125 atoms): 2,273 to 2,785 s each on 4 vCPUs (AMD EPYC).", "r²SCAN relaxation of the glass in our DFT code, 6 runs (125 atoms): 166 to 715 s each on 16 vCPUs (AMD EPYC, Intel Xeon).", "levels of the glass in our DFT code, once with HSE06 and twice with dielectric-dependent PBE0, 6 runs (125 atoms): 466 to 1,133 s each on 16 vCPUs (AMD EPYC, Intel Xeon).", "melt and quench of the insulator on the channel with PET-MAD, 10 runs (239 atoms): 616 to 1,531 s each on 16 vCPUs (AMD EPYC, Intel Xeon).", "r²SCAN relaxation of the stack in our DFT code, 10 runs (239 atoms): 139 to 289 s each on 16 vCPUs (AMD EPYC, Intel Xeon)."]}